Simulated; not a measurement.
{"formula": "LaFe2Al5", "space_group": "Immm", "property": "magnetic ground state among collinear orders", "method": {"name": "r²SCAN", "program": "dft", "known_error": "On metals of V to Ni other than oxides and halides in our tests, it told rightly whether a magnet has a net moment or is an antiferromagnet in 82 of 96, made strong magnets' net moments 14% too large on average, and gave moments to 13 of 22 that have no magnetic order. Its competing phases and elements may have used any of our builds. Put on one zero, their energies agreed within 0.13 meV per atom in nine of ten, but about one magnetic run in fifty ended in another state."}, "notes": ["The moments are spins alone, and a site's is that within a sphere whose radius is about 0.4 of its atom's shortest bond.", "r²SCAN puts the magnetic metals Cr, Fe and Co too low in energy beside many of their compounds, so one that has been made can seem unstable, most of all where that element is among its competing phases.", "Plain r²SCAN's moments in the antiferromagnetic metals that we tested were about right where the measured ones are large, but 1 to 2 μB too high where those are about 2 μB or less. Plain r²SCAN also gives moments, small or large, to many metals that have no magnetic order."], "caution": "Some of these results are doubtful; see the notes after them.", "structure": {"cell": {"a": 3.964, "b": 7.291, "c": 9.743}, "sites": [["La", "2a", 0, 0, 0], ["Fe", "4j", 0.5, 0, 0.2583], ["Al", "2d", 0.5, 0, 0.5], ["Al", "8l", 0, 0.1869, 0.3404]], "relaxed_in": "r²SCAN", "starting_structure": "a calculated one from the Alexandria database"}, "values": {"magnetic_order": "antiferromagnetic", "kind_of_order_is_decided_in_this_method": true, "net_moment_μB_per_formula_unit": 0.0, "site_moments_μB": {"La": [0.07, -0.07], "Fe": [2.12, -2.12]}, "list_of_orders": [{"order": "the ground state's order (spins opposed in none of the Fe–Fe pairs at 3.97 Å, all at 4.16 Å, none at 4.68 Å and none at 5.04 Å)", "energy_meV_per_magnetic_atom": -55}, {"order": "spins opposed in none of the Fe–Fe pairs at 3.97 Å, all at 4.16 Å, all at 4.68 Å and all at 5.04 Å", "energy_meV_per_magnetic_atom": -15.9}, {"order": "parallel spins", "energy_meV_per_magnetic_atom": 0}, {"order": "spins opposed in none of the Fe–Fe pairs at 3.97 Å, half at 4.16 Å, all at 4.68 Å and none at 5.04 Å", "energy_meV_per_magnetic_atom": 10.1}, {"order": "spins opposed in all of the Fe–Fe pairs at 3.97 Å, half at 4.16 Å, none at 4.68 Å and none at 5.04 Å", "energy_meV_per_magnetic_atom": 20}]}, "ground_state": {"method": "r²SCAN", "program": "dft", "energy_above_hull_meV_per_atom": 83}, "notes_on_the_results": {"notes": ["By their coarse meshes of k-points, the list's energies can be several meV off.", "Spins are parallel out to 3.96 Å, and opposed in all of the Fe–Fe pairs at 4.15 Å and in none at 4.71 Å. The spins form alternating (010) layers, 3.6 Å apart.", "This is the lowest state found from 16 collinear starts. The list's distances and energies, per Fe, are from rougher runs with fewer k-points, on the structure relaxed from parallel spins. With the two compared states relaxed and with the full k-points, this state lies 59 meV per Fe below parallel spins. The list leaves out further states, from +21 up."]}}